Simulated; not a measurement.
{"formula": "BaCuAgSn2", "space_group": "I-4m2", "property": "Mössbauer parameters", "of": {"nucleus": "119Sn"}, "method": {"name": "r²SCAN", "program": "dft", "known_error": "In our tests its isomer shifts missed 27 measured ones by 0.12 mm/s on average, and its splittings were typically a quarter off, and too large for tin(II)."}, "notes": ["The parameters are for atoms at rest. Velocities are for the γ ray of 23.87 keV. The splitting has the sign of eQVzz, for the excited level's tabulated quadrupole moment Q of −132 mb (Stone, IAEA, INDC(NDS)-0833, 2021).", "The isomer shift is against CaSnO₃ or SnO₂, from the density at the nucleus by a straight line that is fitted to the measured shifts of 27 sites. How well it ranks similar crystals hasn't been tested.", "Spin–orbit coupling is left out, which can move the gradients at and beside Sn. In our tests it moved some heavy elements' by next to nothing, and Bi's in Bi₂Se₃ by over half."], "structure": {"cell": {"a": 4.768, "c": 11.242}, "sites": [["Ba", "2a", 0, 0, 0], ["Cu", "2c", 0, 0.5, 0.25], ["Ag", "2d", 0, 0.5, 0.75], ["Sn", "4e", 0, 0, 0.3691]], "relaxed_in": "r²SCAN", "starting_structure": "a calculated one from the Alexandria database"}, "values": {"sites": {"Sn": {"isomer_shift_mm_per_s": 1.99, "quadrupole_splitting_mm_per_s": -0.9, "Vzz_1e21_V_per_m2": 10.9, "asymmetry": 0.05, "Vzz_axis": "along c (towards a neighbouring Sn)"}}}, "ground_state": {"method": "r²SCAN", "program": "dft", "energy_above_hull_meV_per_atom": 52, "magnetic_order": "none"}, "notes_on_the_results": {"notes": ["By Löwdin's projections, Sn's valence shell holds 1.48 s and 3.06 p electrons, of which the p orbital along the axis of Vzz holds 0.88 electrons, and the two across it 1.09 each on average. These counts move charge from anions to cations, so they compare only between sites with like neighbours, and to about 0.03 electron. In our tests such counts followed large changes of a gradient, but not always those of about 10%. In a few test crystals an s electron was worth about +3.6 mm/s of shift, and a p electron −0.4."]}, "run_times": {"this_property": ["r²SCAN single point with electric field gradients, 2 runs (5 atoms): 33 s (1,600 k-points) and 42 s (3,200 k-points) on 4 vCPUs (AMD EPYC).", "r²SCAN single point (5 atoms, 864 k-points): 25 s on 4 vCPUs (AMD EPYC).", "Together these used 6.7 vCPU-minutes."]}}